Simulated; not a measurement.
{"formula": "Ni2Te3", "space_group": "R-3m", "property": "band gap", "method": {"name": "HSE06, without phonons or spin–orbit coupling", "program": "dft", "known_error": "In our tests HSE06 closed several narrow gaps, of up to 0.3 eV, and an optical one of 0.75 eV. A zero can also be false where the real crystal has a lower symmetry."}, "notes": ["The calculation keeps the crystal's symmetry, so it could miss a gap that needs orbitals or charges to order, or atoms to pair."], "structure": {"cell": {"a": 3.834, "c": 50.464}, "sites": [["Ni", "6c", 0, 0, 0.0526], ["Ni", "6c", 0, 0, 0.156], ["Te", "6c", 0, 0, 0.2548], ["Te", "6c", 0, 0, 0.3603], ["Te", "6c", 0, 0, 0.4667]], "relaxed_in": "r²SCAN+rVV10", "starting_structure": "a calculated one, made by putting other elements into a structure from the Materials Project or the Crystallography Open Database and relaxing it with the learned potential PET-OMat"}, "values": {"band_gap_eV": 0.0, "band_gap_with_spin_orbit_eV": null}, "ground_state": {"method": "r²SCAN+rVV10", "program": "dft", "energy_above_hull_meV_per_atom": 31, "band_gap_eV": 0.0, "band_gap_with_spin_orbit_eV": 0.0, "magnetic_order": "none"}, "notes_on_the_results": {"notes": ["HSE06 with spin–orbit coupling wasn't run, since so plain a metal would have no gap with it either."]}, "run_times": {"this_property": ["HSE06 single point with band energies (10 atoms, 100 k-points, bands at 5 k-points): 51 s on 16 vCPUs (AMD EPYC).", "HSE06 single point (10 atoms, 100 k-points): 21 s on 16 vCPUs (AMD EPYC).", "Together these used 19 vCPU-minutes."]}}